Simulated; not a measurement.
{"formula": "LaVO4", "space_group": "P2_1/c", "property": "point defect", "of": {"defect": "interstitial V"}, "method": {"name": "HSE06 supercell at one k-point, with the atoms held where r²SCAN left them after a search in PBEsol, and corrected for its size", "program": "VASP 6.6.1, with our DFT code for the band gap and the permittivities, and pydefect 0.10.1 for the correction", "known_error": "This sort of defect wasn't checked systematically, but donors' levels deeper than 0.1 eV were 0.3 eV from measured ones on average, and anion vacancies' 0.5 eV."}, "notes": ["Charges from +5 to −1 were calculated, in a supercell of 72 atoms whose images lie 9.9 Å apart. There, at one mean-value k-point, away from Γ, VASP relaxed 37 defect structures with PBEsol, and then, with r²SCAN, the best at each charge that the defect held. A relaxation stops, often at its first step in the second functional, once it is predicted to gain under 4 meV more in the first or 8 meV in the second, and that gain is counted. One that runs out of steps may have up to 50 meV left. The size correction (after Kumagai and Oba) uses a static permittivity of 13.4 to 18.7 by axis.", "Only its likeliest places were calculated, so a lower one may have been missed. Only the nearest neighbours are listed, so longer bonds may be left out.", "In such a compound of V, HSE06's gap may be too wide as well as too narrow, and the levels' depths err with it.", "The remaining notes are on the crystal's structure and ground state.", "A real form can lie above another if it is made at high pressure or temperature. DFT can also misrank two forms, as r²SCAN puts rutile above anatase, and hcp Co above bcc.", "In our tests on thirteen oxides of pentavalent V, the gap in r²SCAN was from 13% narrower than the measured one to 30% wider, and more often wider."], "caution": "Some of these results are doubtful; see the notes after them.", "structure": {"cell": {"a": 6.724, "b": 7.29, "c": 8.4, "beta": 125.73}, "sites": [["La", "4e", 0.1756, 0.1564, 0.2781], ["V", "4e", 0.3138, 0.6649, 0.1988], ["O", "4e", 0.1116, 0.6562, 0.6141], ["O", "4e", 0.1814, 0.0016, 0.7541], ["O", "4e", 0.3424, 0.6054, 0.0181], ["O", "4e", 0.391, 0.2202, 0.1183]], "relaxed_in": "r²SCAN", "starting_structure": "a measured one from the Crystallography Open Database"}, "values": {"host_band_gap_eV": 5.15, "stable_charges": null, "transition_levels": [{"charges": "+5/+4", "above_valence_band_eV": null, "below_conduction_band_eV": null}, {"charges": "+4/+3", "above_valence_band_eV": null, "below_conduction_band_eV": null}, {"charges": "+3/+2", "above_valence_band_eV": null, "below_conduction_band_eV": null}, {"charges": "+2/0", "above_valence_band_eV": null, "below_conduction_band_eV": null}, {"charges": "0/-1", "above_valence_band_eV": null, "below_conduction_band_eV": null}]}, "ground_state": {"method": "r²SCAN", "program": "our DFT code", "energy_above_hull_meV_per_atom": 10, "magnetic_order": "none"}, "notes_on_the_results": {"notes": ["VASP then ran HSE06 on seven of the defect's structures and on the perfect cell, with the atoms held. Those are the states that were stable in r²SCAN or might become so, with any other spin that lay lowest in PBEsol but that neither of the two could hold, and the hybrid hasn't tested any other charge. The valence-band top is the perfect cell's highest level, moved by r²SCAN's step from its k-point to the true top, and the gap of 5.2 eV is HSE06's by our DFT code.", "As the Fermi level rises through the gap, the defect's charge seems to go from +5 to +4, then +3, then +2, then 0, then −1. (+5/+4) isn't settled, and came out 1.15 eV above the valence-band top and 4.00 eV below the conduction-band bottom. (+4/+3) isn't settled, and came out 1.85 eV above the valence-band top and 3.30 eV below the conduction-band bottom. (+3/+2) isn't settled, and came out 2.61 eV above the valence-band top and 2.54 eV below the conduction-band bottom. (+2/0) isn't settled, and came out 3.33 eV above the valence-band top and 1.82 eV below the conduction-band bottom. It takes more than one electron at once (negative U), and there the charge +1 lies 0.19 eV higher. (0/−1) isn't settled, and came out 4.28 eV above the valence-band top and 0.87 eV below the conduction-band bottom.", "Counting from the valence-band top, the study from r²SCAN's energies, in the same gap, has (+5/+4) at 1.50 eV; (+4/+3) at 2.18 eV; (+3/+2) at 2.58 eV; (+2/+1) at 3.51 eV; (+1/0) at 3.97 eV; (0/−1) at 4.33 eV.", "At a charge of +3, with two unpaired electrons and 88% of the atoms' spin on one V, it has 5 O at 1.89 to 2.04 Å, and one O atom has moved 0.9 Å towards it. At a charge of +2, with three unpaired electrons and 85% of the atoms' spin on one V, it has 5 O at 2.02 to 2.10 Å, and one O atom has moved 0.8 Å towards it. At a charge of +4, with one unpaired electron and 87% of the atoms' spin on one V, it has 4 O at 1.67 to 2.01 Å, and 3 O atoms have moved 0.7 to 0.9 Å off their sites. At a charge of +5, it has 4 O at 1.65 to 1.92 Å, and 3 O atoms have moved 0.8 to 0.9 Å off their sites. At a charge of 0, with one unpaired electron and 94% of the atoms' spin on four V, it has 5 O at 1.88 to 2.14 Å.", "At a charge of +1, HSE06 leaves a force of 1.6 eV/Å, net of any in the perfect cell, on an atom of a localised state that misses being stable by 0.19 eV, so that state might gain up to some tenths of an eV by relaxing.", "Where V has a partly filled d or f shell, its levels are less sure, since its structures and spins come from semilocal functionals, and a hybrid too can misplace such a shell. At a charge of 0 the host's own atoms have taken moments in the hybrid, which the runs without spin lack. That can make it far too stable, so these levels and energies can't be trusted. At a charge of +5 the correction for the cell's size is 3.1 eV. It takes the charge as a point, and hasn't been tested here at so high a charge, so what rests on that state is less sure than usual.", "In r²SCAN another spin lay about as low at a charge of +1, 0 and −1. The hybrid may not have been run with that spin, so such a charge may be more stable than it seems here.", "The remaining notes are on the crystal's structure and ground state.", "The crystal lies 10 meV per atom above another structure of this formula, one from the Materials Project in space group I4_1/amd."]}, "run_times": {"this_property": ["Our DFT code, r²SCAN single point (24 atoms, 36 k-points): 26 s on 4 vCPUs (Intel Xeon).", "Our DFT code, HSE06 single point with band energies (24 atoms, 20 k-points, bands at 3 k-points): 2.5 min on 16 vCPUs (AMD EPYC).", "Our DFT code, r²SCAN single point with band energies (24 atoms, 60 k-points, bands at 4 k-points): 11 s on 16 vCPUs (AMD EPYC).", "Our DFT code, r²SCAN DFPT Γ-point phonons, permittivity and Born charges with their ground state (24 atoms, 36 k-points, further k-points of its own for the field's response): 1.7 min on 16 vCPUs (AMD EPYC).", "pydefect, finite-size charge corrections, 49 runs: 2 to 4 s each on 4 vCPUs, summing to 2.0 min.", "Its runs, timed or not, include those on the perfect crystal, and the semilocal search for the defect's structures."]}}